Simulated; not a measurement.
{"series": "On β-ZrF₄(100) with one added ZrF₄ unit, one Zr atom takes one acnac after another", "what_changes": "their number", "about": "These values are gathered from the members' own records, and the series may have further members that aren't given here. A pair of members is compared in the methods that have both. The methods disagree on it if two put it in opposite orders, each by more than any stated margin, and it's otherwise too close to tell if one is within that margin. Signs are counted likewise. A percentage is null where the mean size is within the margin. Agreement between methods doesn't show that they're right.", "quantities": [{"quantity": "the energy to take up the last ligand from its acid, in eV", "methods_and_checks": ["A model of a step in thermal atomic layer etching. Materials and reagents are varied systematically, so this pair needn't be a known or workable etch. Each value is the energy of its equation's right side less the left, so a large positive one is a very unfavourable step. What isn't in square brackets is a gas. Each gas is the one written molecule, though some would condense or form dimers, as those of Al and Ga do strongly. Plane-wave PAW DFT, with no zero-point terms. Learned potentials proposed the structures, r²SCAN+rVV10 converged them, and any other method is a single point on those. RPBE has no dispersion term, so can put a state that dispersion binds, as it does a large adsorbed molecule, far too high. This sort missed our check against the temperatures at which chlorosilanes and TiCl₄ begin to etch fluoride powders, which tests only an order. Over 17 cases, the energy of an atom's whole removal from one flat face in r²SCAN+rVV10 put 28 of 38 like pairs (74%) in the measured order, where the mark was 75% and chance gives 50%. Those cases rest on seven slabs, and no other ligand or sort of surface was tested. With two or more ligands on the atom, one search alone can miss a far lower form. "], "members": [{"member": "1", "note": "[surface] + Hacnac → [Zr with 1 acnac] + HF. It starts from a rebuilt surface, 0.06 eV below the prepared one in r²SCAN+rVV10, in which the Zr atom has 6 F as neighbours. HSE06-D3(BJ), rev-vdW-DF2 and above all RPBE put the prepared surface below the rebuilt one, which shifts their values wherever only one side is rebuilt. acnac is 4-iminopent-2-en-2-olate.", "r²SCAN+rVV10": -0.84, "HSE06-D3(BJ)": -1.21, "ωB97M-V": -0.9}, {"member": "2", "note": "[Zr with 1 acnac] + Hacnac → [Zr with 2 acnac] + HF. It starts from a rebuilt surface, 0.06 eV below the prepared one in r²SCAN+rVV10, in which the Zr atom has 6 F as neighbours. HSE06-D3(BJ), rev-vdW-DF2 and above all RPBE put the prepared surface below the rebuilt one, which shifts their values wherever only one side is rebuilt. With 2 acnac, 1 of the surface's own F has gone to a new site, and that state's energy includes this, on which the methods can differ much. acnac is 4-iminopent-2-en-2-olate.", "r²SCAN+rVV10": -0.41, "HSE06-D3(BJ)": -0.38, "RPBE": 0.74, "ωB97M-V": -0.49}, {"member": "3", "note": "[Zr with 2 acnac] + Hacnac → [Zr with 3 acnac] + HF. It starts from a rebuilt surface, 0.06 eV below the prepared one in r²SCAN+rVV10, in which the Zr atom has 6 F as neighbours. HSE06-D3(BJ), rev-vdW-DF2 and above all RPBE put the prepared surface below the rebuilt one, which shifts their values wherever only one side is rebuilt. With 2 acnac, 1 of the surface's own F has gone to a new site, and that state's energy includes this, on which the methods can differ much. acnac is 4-iminopent-2-en-2-olate. Its own record lists a doubt.", "r²SCAN+rVV10": -0.04, "HSE06-D3(BJ)": -0.09, "rev-vdW-DF2": 0.12, "ωB97M-V": -0.23}]}, {"quantity": "the energy for the atom to leave with its ligands, in eV", "methods_and_checks": ["A model of a step in thermal atomic layer etching. Materials and reagents are varied systematically, so this pair needn't be a known or workable etch. Each value is the energy of its equation's right side less the left, so a large positive one is a very unfavourable step. What isn't in square brackets is a gas. Each gas is the one written molecule, though some would condense or form dimers, as those of Al and Ga do strongly. Plane-wave PAW DFT, with no zero-point terms. Learned potentials proposed the structures, r²SCAN+rVV10 converged them, and any other method is a single point on those. RPBE has no dispersion term, so can put a state that dispersion binds, as it does a large adsorbed molecule, far too high. This sort missed our check against the temperatures at which chlorosilanes and TiCl₄ begin to etch fluoride powders, which tests only an order. Over 17 cases, the energy of an atom's whole removal from one flat face in r²SCAN+rVV10 put 28 of 38 like pairs (74%) in the measured order, where the mark was 75% and chance gives 50%. Those cases rest on seven slabs, and no other ligand or sort of surface was tested. With two or more ligands on the atom, one search alone can miss a far lower form. "], "members": [{"member": "1", "note": "[Zr with 1 acnac] → [vacancy] + ZrF₃(acnac). It starts from a rebuilt surface, 0.06 eV below the prepared one in r²SCAN+rVV10, in which the Zr atom has 6 F as neighbours. HSE06-D3(BJ), rev-vdW-DF2 and above all RPBE put the prepared surface below the rebuilt one, which shifts their values wherever only one side is rebuilt.", "r²SCAN+rVV10": 2.79, "HSE06-D3(BJ)": 2.58, "rev-vdW-DF2": 2.19, "RPBE": 0.57, "ωB97M-V": 2.82}, {"member": "2", "note": "[Zr with 2 acnac] → [vacancy] + ZrF₂(acnac)₂. It starts from a rebuilt surface, 0.06 eV below the prepared one in r²SCAN+rVV10, in which the Zr atom has 6 F as neighbours. HSE06-D3(BJ), rev-vdW-DF2 and above all RPBE put the prepared surface below the rebuilt one, which shifts their values wherever only one side is rebuilt. With 2 acnac, 1 of the surface's own F has gone to a new site, and that state's energy includes this, on which the methods can differ much.", "r²SCAN+rVV10": 3.27, "HSE06-D3(BJ)": 3.04, "rev-vdW-DF2": 2.59, "RPBE": 0.27, "ωB97M-V": 3.32}, {"member": "3", "note": "[Zr with 3 acnac] → [vacancy] + ZrF(acnac)₃. It starts from a rebuilt surface, 0.06 eV below the prepared one in r²SCAN+rVV10, in which the Zr atom has 6 F as neighbours. HSE06-D3(BJ), rev-vdW-DF2 and above all RPBE put the prepared surface below the rebuilt one, which shifts their values wherever only one side is rebuilt. Its own record lists a doubt.", "r²SCAN+rVV10": 3.82, "HSE06-D3(BJ)": 3.64, "rev-vdW-DF2": 3.03, "ωB97M-V": 3.99}]}, {"quantity": "the energy of the whole removal from this site, in eV", "methods_and_checks": ["A model of a step in thermal atomic layer etching. Materials and reagents are varied systematically, so this pair needn't be a known or workable etch. Each value is the energy of its equation's right side less the left, so a large positive one is a very unfavourable step. What isn't in square brackets is a gas. Each gas is the one written molecule, though some would condense or form dimers, as those of Al and Ga do strongly. Plane-wave PAW DFT, with no zero-point terms. Learned potentials proposed the structures, r²SCAN+rVV10 converged them, and any other method is a single point on those. RPBE has no dispersion term, so can put a state that dispersion binds, as it does a large adsorbed molecule, far too high. This sort missed our check against the temperatures at which chlorosilanes and TiCl₄ begin to etch fluoride powders, which tests only an order. Over 17 cases, the energy of an atom's whole removal from one flat face in r²SCAN+rVV10 put 28 of 38 like pairs (74%) in the measured order, where the mark was 75% and chance gives 50%. Those cases rest on seven slabs, and no other ligand or sort of surface was tested. With two or more ligands on the atom, one search alone can miss a far lower form. "], "members": [{"member": "1", "note": "[surface] + Hacnac → [vacancy] + ZrF₃(acnac) + HF. It starts from a rebuilt surface, 0.06 eV below the prepared one in r²SCAN+rVV10, in which the Zr atom has 6 F as neighbours. HSE06-D3(BJ), rev-vdW-DF2 and above all RPBE put the prepared surface below the rebuilt one, which shifts their values wherever only one side is rebuilt.", "r²SCAN+rVV10": 1.94, "HSE06-D3(BJ)": 1.37, "ωB97M-V": 1.92}, {"member": "2", "note": "[surface] + 2 Hacnac → [vacancy] + ZrF₂(acnac)₂ + 2 HF. It starts from a rebuilt surface, 0.06 eV below the prepared one in r²SCAN+rVV10, in which the Zr atom has 6 F as neighbours. HSE06-D3(BJ), rev-vdW-DF2 and above all RPBE put the prepared surface below the rebuilt one, which shifts their values wherever only one side is rebuilt.", "r²SCAN+rVV10": 2.02, "rev-vdW-DF2": 1.31, "ωB97M-V": 1.92}, {"member": "3", "note": "[surface] + 3 Hacnac → [vacancy] + ZrF(acnac)₃ + 3 HF. It starts from a rebuilt surface, 0.06 eV below the prepared one in r²SCAN+rVV10, in which the Zr atom has 6 F as neighbours. HSE06-D3(BJ), rev-vdW-DF2 and above all RPBE put the prepared surface below the rebuilt one, which shifts their values wherever only one side is rebuilt. Its own record lists a doubt.", "r²SCAN+rVV10": 2.53, "HSE06-D3(BJ)": 1.95, "rev-vdW-DF2": 1.87, "ωB97M-V": 2.37}]}, {"quantity": "the energy of the whole removal from the bulk crystal, in eV", "methods_and_checks": ["A model of a step in thermal atomic layer etching. Materials and reagents are varied systematically, so this pair needn't be a known or workable etch. Each value is the energy of its equation's right side less the left, so a large positive one is a very unfavourable step. What isn't in square brackets is a gas. Each gas is the one written molecule, though some would condense or form dimers, as those of Al and Ga do strongly. Plane-wave PAW DFT, with no zero-point terms. Learned potentials proposed the structures, r²SCAN+rVV10 converged them, and any other method is a single point on those. RPBE has no dispersion term, so can put a state that dispersion binds, as it does a large adsorbed molecule, far too high. This sort missed our check against the temperatures at which chlorosilanes and TiCl₄ begin to etch fluoride powders, which tests only an order. Over 17 cases, the energy of an atom's whole removal from one flat face in r²SCAN+rVV10 put 28 of 38 like pairs (74%) in the measured order, where the mark was 75% and chance gives 50%. Those cases rest on seven slabs, and no other ligand or sort of surface was tested. With two or more ligands on the atom, one search alone can miss a far lower form. "], "members": [{"member": "1", "note": "[Zr's share of the crystal] + Hacnac → ZrF₃(acnac) + HF.", "r²SCAN+rVV10": 2.43, "HSE06-D3(BJ)": 2.12, "rev-vdW-DF2": 1.83, "RPBE": 0.57, "ωB97M-V": 2.42}, {"member": "2", "note": "[Zr's share of the crystal] + 2 Hacnac → ZrF₂(acnac)₂ + 2 HF.", "r²SCAN+rVV10": 2.51, "HSE06-D3(BJ)": 2.19, "rev-vdW-DF2": 1.99, "RPBE": 1.01, "ωB97M-V": 2.43}, {"member": "3", "note": "[Zr's share of the crystal] + 3 Hacnac → ZrF(acnac)₃ + 3 HF. Its own record lists a doubt.", "r²SCAN+rVV10": 3.02, "HSE06-D3(BJ)": 2.7, "rev-vdW-DF2": 2.55, "RPBE": 2.04, "ωB97M-V": 2.87}], "agreement": {"margin": 0.03, "all methods but RPBE": {"on_each_member's_sign": {"agree": 3, "disagree": 0}, "on_each_pair's_order": {"agree": 2, "disagree": 0, "too_close_to_tell": 1}}, "all methods": {"on_each_member's_sign": {"agree": 3, "disagree": 0}, "on_each_pair's_order": {"agree": 2, "disagree": 0, "too_close_to_tell": 1}}, "HSE06-D3(BJ) against r²SCAN+rVV10": {"on_each_member's_sign": {"agree": 3, "disagree": 0}, "on_each_pair's_order": {"agree": 3, "disagree": 0}, "mean_difference": -0.317, "mean_absolute_difference_as_percent_of_the_mean_size": 11.9, "mean_absolute_difference_in_changes_between_members_as_percent_of_their_mean_size": 1.7}, "rev-vdW-DF2 against r²SCAN+rVV10": {"on_each_member's_sign": {"agree": 3, "disagree": 0}, "on_each_pair's_order": {"agree": 3, "disagree": 0}, "mean_difference": -0.53, "mean_absolute_difference_as_percent_of_the_mean_size": 20.0, "mean_absolute_difference_in_changes_between_members_as_percent_of_their_mean_size": 22.0}, "ωB97M-V against r²SCAN+rVV10": {"on_each_member's_sign": {"agree": 3, "disagree": 0}, "on_each_pair's_order": {"agree": 2, "disagree": 0, "too_close_to_tell": 1}, "mean_difference": -0.08, "mean_absolute_difference_as_percent_of_the_mean_size": 3.0, "mean_absolute_difference_in_changes_between_members_as_percent_of_their_mean_size": 23.7}, "RPBE against r²SCAN+rVV10": {"on_each_member's_sign": {"agree": 3, "disagree": 0}, "on_each_pair's_order": {"agree": 3, "disagree": 0}, "mean_difference": -1.45, "mean_absolute_difference_as_percent_of_the_mean_size": 54.5, "mean_absolute_difference_in_changes_between_members_as_percent_of_their_mean_size": 149.2}}}]}